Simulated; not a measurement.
{"material": "amorphous Ge₂₁Sn₆Te₃₈Se₃₅", "nominal_atomic_percent": {"Ge": 21.0, "Se": 35.0, "Sn": 6.0, "Te": 38.0}, "how_its_cells_were_made": "A learned potential (a NEP) cooled 6 melts of about 100 atoms (starting temperature 1200 K) at 0.7 K/ps, under 0.3 GPa, and another, PET-MAD, annealed them. VASP, in r²SCAN+rVV10 without spin, then relaxed each glass's atoms and volume at 0 K. The melts were cooled under a load, which was chosen to bring six trial glasses near their measured densities. So fast a quench leaves more disorder than a real glass has, and the composition may really crystallise or unmix.", "cell": "Number 6 of 6. One cell's values scatter about the glass's.", "atoms_in_the_cell": {"Ge": 21, "Se": 35, "Sn": 6, "Te": 38}, "structure": {"method": "A learned potential's quench, last relaxed in r²SCAN+rVV10 by our DFT code.", "cubic_cell_side_angstrom": 15.015, "positions_angstrom": {"Ge": [[5.39, 14.75, 12.1], [6.66, 0.14, 2.14], [1.97, 9.74, 10.07], [3.7, 9.97, 12.77], [0.36, 1.5, 2.65], [8.96, 9.01, 11.92], [10.16, 1.0, 2.39], [12.95, 9.15, 6.34], [9.97, 8.56, 8.36], [4.65, 12.68, 0.1], [7.42, 6.67, 14.23], [5.1, 10.06, 2.5], [5.62, 6.37, 1.85], [5.18, 2.9, 9.81], [10.3, 6.94, 11.69], [6.6, 12.34, 6.6], [0.9, 3.74, 5.49], [4.7, 14.61, 8.62], [0.96, 3.92, 2.02], [10.72, 8.15, 4.52], [13.69, 6.55, 3.14]], "Se": [[2.79, 3.99, 0.47], [6.71, 1.04, 4.34], [5.68, 4.62, 3.49], [4.04, 7.81, 2.76], [7.38, 14.38, 13.35], [8.78, 14.26, 1.54], [12.21, 6.92, 5.96], [4.5, 13.55, 6.5], [7.59, 12.06, 4.46], [12.01, 9.85, 8.38], [4.0, 8.65, 10.59], [1.69, 5.3, 3.87], [6.03, 1.79, 0.57], [3.37, 10.83, 0.78], [0.18, 9.45, 5.74], [3.53, 7.62, 7.04], [5.48, 2.14, 12.03], [5.36, 5.55, 14.6], [11.76, 10.42, 4.65], [6.82, 8.45, 12.77], [2.22, 11.43, 8.45], [8.23, 13.76, 7.62], [1.44, 10.86, 12.05], [8.62, 9.96, 9.77], [6.09, 1.46, 8.18], [5.61, 13.2, 10.28], [14.2, 2.35, 4.64], [10.79, 0.31, 4.6], [0.16, 8.29, 9.6], [12.17, 1.0, 1.06], [10.32, 6.41, 9.35], [5.01, 13.5, 2.29], [7.76, 7.38, 1.49], [6.08, 10.33, 7.72], [2.85, 1.31, 3.6]], "Sn": [[12.26, 2.47, 13.1], [1.02, 7.55, 7.3], [8.49, 14.37, 5.13], [4.34, 2.9, 2.15], [13.1, 10.66, 2.25], [3.7, 10.19, 6.74]], "Te": [[9.03, 5.06, 12.98], [13.78, 4.16, 11.11], [0.87, 13.39, 5.42], [0.29, 8.72, 2.42], [2.41, 0.27, 9.72], [11.21, 7.26, 2.15], [11.7, 2.93, 8.07], [13.99, 12.76, 9.22], [10.12, 10.73, 13.49], [6.41, 5.08, 6.93], [2.97, 2.28, 6.16], [2.59, 2.96, 9.14], [1.06, 3.91, 12.64], [8.93, 3.3, 2.23], [14.28, 13.18, 3.11], [6.82, 11.94, 13.8], [12.39, 10.05, 12.08], [9.74, 1.89, 9.86], [0.2, 9.2, 14.62], [8.64, 8.48, 6.06], [14.94, 5.04, 7.52], [12.58, 7.42, 12.91], [2.57, 7.7, 14.28], [14.43, 5.6, 0.66], [12.14, 4.02, 0.58], [11.17, 0.11, 11.35], [11.32, 12.82, 9.76], [13.89, 14.49, 7.03], [14.71, 1.01, 13.79], [3.12, 10.97, 4.17], [12.11, 13.32, 0.67], [9.97, 4.53, 4.42], [14.01, 1.92, 9.11], [13.64, 13.53, 13.36], [3.29, 14.2, 13.53], [6.42, 5.16, 9.64], [8.62, 3.39, 6.56], [2.41, 6.27, 11.91]]}}, "density": {"method": "The volume that VASP's r²SCAN+rVV10 gave after the learned potential's quench.", "known_error": "It was about 4% under the measured density in 32 chalcogenide glasses and films.", "g_per_cm3": 4.83}, "thermal_conductivity": {"method": "Calculated by the harmonic theory of Allen and Feldman, in r²SCAN+rVV10 without spin, by our plane-wave PAW DFT code. That relaxed the cell's atoms again at its volume, to 0.003 eV/Å, and found its force constants by perturbation theory, at 300 eV and Γ. They were interpolated to 4×4×4 wavevectors, with the long-ranged forces of the Born charges. A mode's diffusivity sums its couplings to the others by the heat flux, and we gave that sum's delta function a Gaussian's standard deviation of 0.32 meV, which is four spacings of the lower half of the modes. The modes have Bose–Einstein statistics, and the structure is frozen at every temperature. Anharmonicity, the long free paths of sound waves, any electrons' heat and a film's interfaces are left out.", "known_error": "It usually reads low, and it failed its check on changes. For about 35 chalcogenide glasses and films at room temperature, it gave a median of about 0.75 of the measured value, and 0.6 to 1.15 for eight in ten. Most bulk selenides read about 0.7, as did Ge₂Sb₂Te₅, the best-measured film, while one laboratory's films and two Te-rich glasses mostly read high. It followed the changes among bulk Ge–Ga–Se glasses, but among like tellurides it did worse than assuming none. Other temperatures are unchecked, and many such glasses soften or crystallise below 600 K.", "at_300_k_w_per_m_k": 0.116, "along_x_y_and_z_at_300_k_w_per_m_k": [0.106, 0.113, 0.13], "by_temperature_w_per_m_k": {"100 K": 0.109, "150 K": 0.113, "200 K": 0.115, "250 K": 0.116, "300 K": 0.116, "400 K": 0.117, "500 K": 0.117, "600 K": 0.117}}, "dielectric_response": {"method": "Perturbation theory in r²SCAN+rVV10 by our DFT code, on one shifted k-point, with the ions' part from the harmonic modes at Γ. One soft mode can dominate that part in a cell.", "known_error": "These weren't checked against measurements, and defect levels in a quenched cell's gap can inflate them. In 99 chalcogenide cells the electronic constant was a median 6% above that of a method in VASP, and the static one 9%. In this cell, the program warned that the k-points may be too few for this response.", "electronic_dielectric_constant": 9.91, "static_dielectric_constant": 14.9, "mean_born_charges_e": {"Ge": 2.2, "Se": -1.5, "Sn": 2.66, "Te": -0.26}}, "run_times": ["r²SCAN+rVV10 relaxation, perturbation theory with a field and Allen–Feldman sums in our DFT code (100 atoms): 2,748 s on 16 vCPUs (AMD EPYC)."]}